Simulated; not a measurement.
{"formula": "RbHB2P2O9", "space_group": "P2_1/c", "property": "orbital make-up of the electronic states", "method": {"name": "r²SCAN, with Löwdin's projections of the states", "program": "our DFT code", "known_error": "In our tests on 61 crystals, our DFT code and VASP agreed within 0.05 eV on a centre and 1 point on a share nine times in ten, but another choice of orbitals often changes a share by 10 to 60% of itself, and typically moves a centre by 0.1 eV, or by 0.3 for an early metal's d and 0.7 for a metal's p."}, "notes": ["Our DFT code projects the states on free atoms' orbitals, made orthogonal by Löwdin's method, and our own script averages over energy, so counts and shares are approximate.", "A shell's centre is the mean energy of the middle 80% of its filled states, over all its element's atoms, and its marks are the means around their 10% and 90% points. Its count includes its share of the bonds, so a formally empty shell has one too.", "What a shell has below the lowest energy that is counted, as in the 2s bands of N, O and F, is left out, so its count can be short.", "Energies are from the valence-band top, and states are counted down to −12 eV, or −17 for Rb 4p. A shell may have gaps between its marks, so its centre is a mean and needn't be a level. Weight in a distant band can pull a mark far out, and the centre too.", "The shares of the highest filled and the lowest empty state are means over any states that are degenerate with them. Those within 0.3 eV can differ, since a flatter band nearby can outweigh that state.", "These states are calculated without spin–orbit coupling, which would split Rb 4p.", "The remaining notes are on the crystal's structure and ground state.", "The gap in r²SCAN is typically 20 to 30% too narrow, by our tests."], "caution": "Some of these results are doubtful; see the notes after them.", "values": {"filled_shells": {"Rb 4p": {"electrons_per_atom": 6.0, "centre_eV": -8.19, "lower_mark_eV": -8.3, "upper_mark_eV": -7.9}, "H 1s": {"electrons_per_atom": 0.4, "centre_eV": -7.71, "lower_mark_eV": -9.8, "upper_mark_eV": -4.9}, "B 2p": {"electrons_per_atom": 1.1, "centre_eV": -6.25, "lower_mark_eV": -9.0, "upper_mark_eV": -2.9}, "P 3p": {"electrons_per_atom": 1.1, "centre_eV": -5.8, "lower_mark_eV": -8.6, "upper_mark_eV": -2.6}, "O 2p": {"electrons_per_atom": 5.0, "centre_eV": -3.21, "lower_mark_eV": -7.9, "upper_mark_eV": -0.6}}, "shares_within_0.3_eV_of_the_valence_band_top_percent": {"O 2p": 97, "B 2p": 1, "the rest": 2}, "shares_within_0.3_eV_of_the_conduction_band_bottom_percent": {"O 2p": 3, "H 1s": 2, "B 2p": 1, "the rest": 94}, "shares_of_the_highest_filled_state_percent": {"O 2p": 98, "B 2p": 1, "the rest": 1}, "shares_of_the_lowest_empty_state_percent": {"H 1s": 2, "O 2p": 1, "the rest": 96}}, "structure": {"cell": {"a": 6.767, "b": 12.22, "c": 8.82, "beta": 97.46}, "sites": [["Rb", "4e", 0.2329, 0.1184, 0.1871], ["H", "4e", 0.2764, 0.5235, 0.4129], ["B", "4e", 0.1146, 0.6353, 0.9669], ["B", "4e", 0.4335, 0.6355, 0.8601], ["P", "4e", 0.2081, 0.036, 0.6797], ["P", "4e", 0.3753, 0.7103, 0.5578], ["O", "4e", 0.0971, 0.1358, 0.6046], ["O", "4e", 0.1189, 0.5721, 0.1151], ["O", "4e", 0.1568, 0.7501, 0.5131], ["O", "4e", 0.1837, 0.0358, 0.8514], ["O", "4e", 0.2422, 0.5915, 0.8683], ["O", "4e", 0.4024, 0.5987, 0.4953], ["O", "4e", 0.4282, 0.0432, 0.6567], ["O", "4e", 0.4393, 0.7155, 0.7321], ["O", "4e", 0.4893, 0.2001, 0.5018]], "relaxed_in": "r²SCAN", "starting_structure": "a calculated one from the Materials Project"}, "ground_state": {"method": "r²SCAN", "program": "our DFT code", "energy_above_hull_meV_per_atom": 0, "magnetic_order": "none"}, "notes_on_the_results": {"notes": ["The highest energy at which Rb 4p holds most of the states is −8.06 eV, with no empty range between that and the next filled states.", "The rest of the states lies in shells that aren't named, such as most elements' outer s, or in no orbital, as between the atoms. At the conduction-band bottom it is so large that the named shells are a poor description. Most metals' empty p shells aren't projected on, so their neighbours' counts and shares take in part of that weight."]}, "run_times": {"this_property": ["Our DFT code, r²SCAN single point with density of states (60 atoms, 36 k-points, 315-point k-mesh for the density of states): 5.5 min on 16 vCPUs (AMD EPYC)."]}}